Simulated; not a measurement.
{"series": "Scattering at the faces of Cu (fcc), with one adsorbed Cu in the cell", "what_changes": "the face", "about": "These values are gathered from the members' own records, and the series may have further members that aren't given here. A pair of members is compared in the methods that have both. The methods disagree on it if two put it in opposite orders, each by more than any stated margin, and it's otherwise too close to tell if one is within that margin. Signs are counted likewise. A percentage is null where the mean size is within the margin. Agreement between methods doesn't show that they're right.", "quantities": [{"quantity": "the defect's cross-section, in Å²", "methods_and_checks": ["Plane-wave PAW DFT in the DFT code gave the probabilities with which the face reflects each Bloch state at the Fermi level of a half-infinite crystal into each other one. Boltzmann's equation then gave what that costs a current along the face, with the crystal's own band velocities and one mean free path for all states. Nothing is fitted. Structures were relaxed in r²SCAN (with rVV10 under a sheet), in cells about 1 nm wide, but for steps and ordered layers. A learned potential first relaxed any defects and roughness, and annealed or melted any cover that was laid at random, which may have ordered. All methods share those structures. Faces and their endings were chosen by their geometry, and not by their energies. drift_lost is 0 for a face that keeps every electron's velocity along it, and 1 for a diffuse one, and it passes 1 where electrons are turned back. One minus it is the specularity that gives a thick film the same resistivity under Fuchs' boundary condition on this crystal's own Fermi surface. That isn't the one that the free-electron formula would fit, nor the share that keeps its wavevector. The added resistivity times the thickness is for one such face on a film that is much thicker than the mean free path, and doesn't depend on that path. Both are means over the current's directions in the face, unless one is named. A point defect's cross-section is the rise in drift_lost over the flat bare face's, times the area for each defect. The atoms are frozen. Left out are roughness on scales beyond the cell, any conduction by surface states or by a covering layer itself, collisions while an electron lingers at the face, and a thin film's own quantised bands. This method missed its lab check. The main method differed from 14 measured rises in resistivity of thin single-crystal films, of 6 elemental metals, by a factor of 1.8 on average (all too low), with a guessed roughness or cover and the other face diffuse. In the one magnet it was over fourfold too low. It differed from 12 measured effects of covering or roughening a face by a factor of 2.0 on average, and on differences between one metal's covers did hardly better than predicting none. Nearly all of those measurements are from one laboratory. No compound has a firm check. Earlier calculations of scattering at faces missed too. For adsorbates in eight small cells, a cutoff of 570 eV, a thicker slab and a denser self-consistent mesh each moved drift_lost by at most 1.5%, four times the summed k-points by at most 3% (but one bare face's by 7%), and a deeper and finer relaxation by at most 6%. Cells 1.5 times as wide moved it by at most 3% for four rough faces and by +13% for an oxidised one, and raised four lone adsorbates' cross-sections by 0 to 23%. A smearing of 0.2 eV can itself change a face's reflections. Quantum wave packets, in tight-binding models fitted to DFT, were run on wide unrelaxed films 4 to 10 nm thick, with a lifetime of 15 fs. Their rise over the bulk's resistivity was the following multiple of this model's for the same finite film: 1.07 to 1.4 for rough Cu(111) and Cu(100), 1.4 to 1.6 for rough Rh(111), 1.6 to 2.4 for rough Mo(100), 0.8 to 0.9 for flat Cu(111), 1.2 to 1.3 for flat Rh(111), and 1.6 to 1.9 for flat Mo(100). On flat Cu(100) they gave a rise of 2 to 4%, where this model gives under 0.5%."], "members": [{"member": "Cu(111)", "note": "It has one in each 89 Å².", "r²SCAN": 12.3, "PBEsol": 12.4, "LAK": 11.9}, {"member": "Cu(100)", "note": "It has one in each 102 Å².", "r²SCAN": 14.6, "PBEsol": 14.6, "LAK": 14.8}, {"member": "Cu(110)", "note": "It has one in each 108 Å².", "r²SCAN": 8.6, "PBEsol": 8.4, "LAK": 8.5}], "agreement": {"margin": 1.5, "all methods": {"on_each_member's_sign": {"agree": 3, "disagree": 0}, "on_each_pair's_order": {"agree": 3, "disagree": 0}}, "PBEsol against r²SCAN": {"on_each_member's_sign": {"agree": 3, "disagree": 0}, "on_each_pair's_order": {"agree": 3, "disagree": 0}, "mean_difference": -0.0333, "mean_absolute_difference_as_percent_of_the_mean_size": 0.8, "mean_absolute_difference_in_changes_between_members_as_percent_of_their_mean_size": 5.0}, "LAK against r²SCAN": {"on_each_member's_sign": {"agree": 3, "disagree": 0}, "on_each_pair's_order": {"agree": 3, "disagree": 0}, "mean_difference": -0.1, "mean_absolute_difference_as_percent_of_the_mean_size": 2.0, "mean_absolute_difference_in_changes_between_members_as_percent_of_their_mean_size": 10.0}}}, {"quantity": "the rise in resistivity times thickness for one defect on each nm², in µΩ cm nm", "methods_and_checks": ["Plane-wave PAW DFT in the DFT code gave the probabilities with which the face reflects each Bloch state at the Fermi level of a half-infinite crystal into each other one. Boltzmann's equation then gave what that costs a current along the face, with the crystal's own band velocities and one mean free path for all states. Nothing is fitted. Structures were relaxed in r²SCAN (with rVV10 under a sheet), in cells about 1 nm wide, but for steps and ordered layers. A learned potential first relaxed any defects and roughness, and annealed or melted any cover that was laid at random, which may have ordered. All methods share those structures. Faces and their endings were chosen by their geometry, and not by their energies. drift_lost is 0 for a face that keeps every electron's velocity along it, and 1 for a diffuse one, and it passes 1 where electrons are turned back. One minus it is the specularity that gives a thick film the same resistivity under Fuchs' boundary condition on this crystal's own Fermi surface. That isn't the one that the free-electron formula would fit, nor the share that keeps its wavevector. The added resistivity times the thickness is for one such face on a film that is much thicker than the mean free path, and doesn't depend on that path. Both are means over the current's directions in the face, unless one is named. A point defect's cross-section is the rise in drift_lost over the flat bare face's, times the area for each defect. The atoms are frozen. Left out are roughness on scales beyond the cell, any conduction by surface states or by a covering layer itself, collisions while an electron lingers at the face, and a thin film's own quantised bands. This method missed its lab check. The main method differed from 14 measured rises in resistivity of thin single-crystal films, of 6 elemental metals, by a factor of 1.8 on average (all too low), with a guessed roughness or cover and the other face diffuse. In the one magnet it was over fourfold too low. It differed from 12 measured effects of covering or roughening a face by a factor of 2.0 on average, and on differences between one metal's covers did hardly better than predicting none. Nearly all of those measurements are from one laboratory. No compound has a firm check. Earlier calculations of scattering at faces missed too. For adsorbates in eight small cells, a cutoff of 570 eV, a thicker slab and a denser self-consistent mesh each moved drift_lost by at most 1.5%, four times the summed k-points by at most 3% (but one bare face's by 7%), and a deeper and finer relaxation by at most 6%. Cells 1.5 times as wide moved it by at most 3% for four rough faces and by +13% for an oxidised one, and raised four lone adsorbates' cross-sections by 0 to 23%. A smearing of 0.2 eV can itself change a face's reflections. Quantum wave packets, in tight-binding models fitted to DFT, were run on wide unrelaxed films 4 to 10 nm thick, with a lifetime of 15 fs. Their rise over the bulk's resistivity was the following multiple of this model's for the same finite film: 1.07 to 1.4 for rough Cu(111) and Cu(100), 1.4 to 1.6 for rough Rh(111), 1.6 to 2.4 for rough Mo(100), 0.8 to 0.9 for flat Cu(111), 1.2 to 1.3 for flat Rh(111), and 1.6 to 1.9 for flat Mo(100). On flat Cu(100) they gave a rise of 2 to 4%, where this model gives under 0.5%."], "members": [{"member": "Cu(111)", "note": "It has one in each 89 Å².", "r²SCAN": 1.44, "PBEsol": 1.43, "LAK": 1.4}, {"member": "Cu(100)", "note": "It has one in each 102 Å².", "r²SCAN": 1.67, "PBEsol": 1.68, "LAK": 1.69}, {"member": "Cu(110)", "note": "It has one in each 108 Å².", "r²SCAN": 1.13, "PBEsol": 1.1, "LAK": 1.12}], "agreement": {"margin": 0.2, "all methods": {"on_each_member's_sign": {"agree": 3, "disagree": 0}, "on_each_pair's_order": {"agree": 3, "disagree": 0}}, "PBEsol against r²SCAN": {"on_each_member's_sign": {"agree": 3, "disagree": 0}, "on_each_pair's_order": {"agree": 3, "disagree": 0}, "mean_difference": -0.01, "mean_absolute_difference_as_percent_of_the_mean_size": 1.2, "mean_absolute_difference_in_changes_between_members_as_percent_of_their_mean_size": 7.4}, "LAK against r²SCAN": {"on_each_member's_sign": {"agree": 3, "disagree": 0}, "on_each_pair's_order": {"agree": 3, "disagree": 0}, "mean_difference": -0.01, "mean_absolute_difference_as_percent_of_the_mean_size": 1.7, "mean_absolute_difference_in_changes_between_members_as_percent_of_their_mean_size": 11.1}}}]}